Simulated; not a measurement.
{"material": "amorphous Ge₂₉In₁₉As₁₀Te₄₂", "family": "selector and phase-change alloys", "design": {"base": "Te", "second": "In", "second_percent": 19, "third": "Ge", "third_percent": 29, "fourth": "As", "fourth_percent": 10}, "nominal_atomic_percent": {"As": 10.0, "Ge": 29.0, "In": 19.0, "Te": 42.0}, "method": "A learned potential (a NEP) cooled 6 melts of about 100 atoms (starting temperature 1200 K) at 0.7 K/ps, under 0.3 GPa, and another, PET-MAD, annealed them. r²SCAN+rVV10 then relaxed each glass's atoms and volume at 0 K. The melts were cooled under a load, which was chosen to bring six trial glasses near their measured densities. So fast a quench leaves more disorder than a real glass has, and the composition may really crystallise or unmix. VASP then calculated the cells in r²SCAN+rVV10 at one k-point, without spin. A cell counts as relaxed if no force is over 0.15 eV/Å. A learned potential proposes how the ions follow a strain or a field, and directions in which it slides are pinned. That can leave one cell's modulus a fifth too high. The moduli are Voigt's averages, an upper bound. Neighbours are counted within 0.4 Å of the sum of their covalent radii but not across four-membered rings, and their means are over the atoms. The mean bond length averages each kind of bond's median. The formation energy is from the elements' crystals and molecules, whose runs had their own cutoff and k-meshes, with no correction. The electrons' responses are plain r²SCAN's. The spectrum is of independent electrons on a finer mesh, with the empty bands raised by HSE06's shift. Tauc's line is fitted where α is 100,000 to 400,000 per cm. The index is at 1550 nm, from that spectrum alone. The index leaves out the defects' absorption, below the Tauc gap or under 0.25 eV in r²SCAN. A nearly gapless cell's index can be a fifth from the others'.", "check_against_measurements": {"summary": "Against measurements on chalcogenide films and glasses, this method's mean error, and its root-mean-square error in a change, were: density 3% low and 4% (32 cases, and 1 with no value); Young's modulus 14% low and 20% (32 cases); index 7% high and 11% (18 cases); dielectric constant κ 4% high and 24% (8 cases, and 2 with no value); Tauc gap 22% low and 29% (27 cases). Over amorphous materials of all sorts, they were 1% high and 2% for 50 bond lengths, and 1% high and 13% for 53 coordination numbers. Between like materials the Tauc gap did no better than predicting no change. There were too few cases to judge dielectric constant κ. No formation energy or thermal conductivity was compared.", "properties": {"density": {"bar": "met", "least_change_taken_as_resolved": "10%"}, "Young's modulus": {"bar": "missed, with an error in a change of 20%, against a bar of 13% and 44% for predicting no change", "least_change_taken_as_resolved": "22%"}, "refractive index": {"bar": "missed, with an error in a change of 11%, against a bar of 3.5% and 22% for predicting no change", "least_change_taken_as_resolved": "13%"}, "mean bond length": {"bar": "missed, with an error in a change of 2.7% among films, against a bar of 2% and 22% for predicting no change", "least_change_taken_as_resolved": "4%"}, "mean coordination number": {"bar": "missed, with an error in a change of 13% (15% among films), against a bar of 10% and 69% for predicting no change", "least_change_taken_as_resolved": "17%"}}, "failed": {"Tauc gap, between like materials": "an error in a change of 29%, against a bar of 9% and 24% for predicting no change"}}, "remarks": ["Tauc's line is fitted to the cells' mean r²SCAN spectrum of independent electrons, raised by that much, where α is 100,000 to 400,000 cm⁻¹."], "caution": "Some of these results are doubtful; see the notes after them.", "density_g_per_cm3": {"mean": 5.678, "standard_error": 0.024, "cells": 6}, "youngs_modulus_gpa": {"mean": 33.157, "standard_error": 0.583, "cells": 6}, "refractive_index": {"mean": 4.644, "standard_error": 0.068, "cells": 4}, "static_dielectric_constant": {"mean": 31.51, "standard_error": 3.427, "cells": 3}, "tauc_gap_ev": {"mean": 0.384, "standard_error": 0.04, "cells": 4}, "mean_coordination": {"mean": 3.243, "standard_error": 0.028, "cells": 6}, "mean_bond_length_angstrom": {"mean": 2.745, "standard_error": 0.005, "cells": 6}, "formation_energy_ev_per_atom": {"mean": -0.067, "standard_error": 0.003, "cells": 6}, "reuss_lower_bound_on_youngs_modulus_gpa": 31.809, "neighbours": {"As": {"As": {"number": 0.567, "median_distance_angstrom": 2.475}, "Ge": {"number": 1.817, "median_distance_angstrom": 2.5}, "In": {"number": 0.767, "median_distance_angstrom": 2.713}, "Te": {"number": 0.183, "median_distance_angstrom": 2.645}}, "Ge": {"As": {"number": 0.626, "median_distance_angstrom": 2.5}, "Ge": {"number": 0.782, "median_distance_angstrom": 2.541}, "In": {"number": 0.224, "median_distance_angstrom": 2.728}, "Te": {"number": 1.994, "median_distance_angstrom": 2.716}}, "In": {"As": {"number": 0.404, "median_distance_angstrom": 2.713}, "Ge": {"number": 0.342, "median_distance_angstrom": 2.728}, "In": {"number": 0.105, "median_distance_angstrom": 2.953}, "Te": {"number": 2.886, "median_distance_angstrom": 2.92}}, "Te": {"As": {"number": 0.044, "median_distance_angstrom": 2.645}, "Ge": {"number": 1.377, "median_distance_angstrom": 2.716}, "In": {"number": 1.306, "median_distance_angstrom": 2.92}}}, "spectrum": {"note": "Near and below the gap it includes the defect states that so fast a quench leaves.", "photon_energy_ev": [0.4, 0.9, 1.4, 1.9, 2.4, 2.9, 3.4], "epsilon_2": [9.588, 8.797, 11.604, 13.774, 15.548, 16.235, 16.152]}, "notes_on_the_results": {"remarks": ["Cell 1 gave no response to a field. Its gap in r²SCAN is under 0.25 eV, which is too narrow for a finite field.", "Cell 2's response to a field is kept, but is doubtful. Its gap in r²SCAN is under 0.25 eV on the spectrum's finer mesh, and defect levels often inflate such a cell's ε∞, which here is 22.3.", "Cell 3's response to a field is kept, but is doubtful. Its gap in r²SCAN is under 0.25 eV on the spectrum's finer mesh, and defect levels often inflate such a cell's ε∞, which here is 17.8.", "Where a cell's gap on that mesh is over 0.25 eV, ε∞ is 18.1.", "HSE06's highest filled and lowest empty levels at Γ, which may be a defect's, lie 0.62, 0.68, 0.73, 0.65 eV apart in the cells. It puts the six levels on each side of the gap 0.26 eV further apart, on average, than r²SCAN does.", "The cells' own indices are 4.466, 4.642, 4.794, 4.683, and those cells' mean density is 5.676 g/cm³.", "These cells' mean spectrum absorbs at the index's wavelength (α is about 70,000 cm⁻¹), so that figure is the real part."]}, "run_times": ["melt and quench on a learned NEP in LAMMPS, and an anneal on PET-MAD-S 1.6, 6 runs (97 to 103 atoms): 942 to 1,243 s each on 4 vCPUs (AMD EPYC).", "r²SCAN+rVV10 relaxation in VASP, 6 runs (97 to 103 atoms): 496 to 2,114 s each on 16 vCPUs (AMD EPYC, Intel Xeon).", "r²SCAN response to a field in VASP, with no result: 90 s on 16 vCPUs (AMD EPYC).", "r²SCAN+rVV10 elastic constants in VASP, 6 runs (97 to 103 atoms): 616 to 1,157 s each on 16 vCPUs (AMD EPYC, Intel Xeon).", "HSE06 levels in VASP, 4 runs (97 to 103 atoms): 142 to 275 s each on 16 vCPUs (AMD EPYC, Intel Xeon).", "r²SCAN optical spectrum in VASP, 4 runs (97 to 103 atoms): 495 to 608 s each on 16 vCPUs (AMD EPYC).", "r²SCAN response to a field in VASP, 3 runs (97 to 103 atoms): 2,502 to 4,949 s each on 16 vCPUs (AMD EPYC).", "r²SCAN+rVV10 force constants in VASP, 3 runs (97 to 103 atoms): 643 to 762 s each on 16 vCPUs (AMD EPYC, Intel Xeon)."]}